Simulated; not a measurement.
{"formula": "CaPdAuGa2", "space_group": "I-4m2", "property": "electric field gradients and quadrupole couplings", "method": {"name": "r²SCAN", "program": "our DFT code", "known_error": "These runs use's own PAW data, which differ from the ground state's."}, "notes": ["The gradients are for atoms at rest. Vzz is the tensor's principal value of largest size. A coupling is the size of eQVzz/h, for the isotope's tabulated quadrupole moment Q (Stone, IAEA, INDC(NDS)-0833, 2021).", "Spin–orbit coupling is left out, which can move the gradients at and beside Au. In our tests it moved some heavy elements' by next to nothing, and Bi's in Bi₂Se₃ by over half."], "caution": "Some of these results are doubtful; see the notes after them.", "structure": {"cell": {"a": 4.426, "c": 10.028}, "sites": [["Ca", "2a", 0, 0, 0], ["Pd", "2c", 0, 0.5, 0.25], ["Au", "2d", 0, 0.5, 0.75], ["Ga", "4e", 0, 0, 0.3745]], "relaxed_in": "r²SCAN", "starting_structure": "a calculated one from the Alexandria database"}, "values": {"sites": {"Ca": {"Vzz_1e21_V_per_m2": -0.94, "asymmetry": 0.0, "isotope": "43Ca", "quadrupole_coupling_size_MHz": 0.925, "highest_NQR_line_MHz": 0.198}, "Pd": {"Vzz_1e21_V_per_m2": 3.31, "asymmetry": 0.0, "isotope": "105Pd", "quadrupole_coupling_size_MHz": 52.8, "highest_NQR_line_MHz": 15.9}, "Au": {"Vzz_1e21_V_per_m2": 7.97, "asymmetry": 0.0, "Vzz_axis": "along c", "isotope": "197Au", "quadrupole_coupling_size_MHz": 105, "highest_NQR_line_MHz": 52.7}, "Ga": {"Vzz_1e21_V_per_m2": null}}}, "ground_state": {"method": "r²SCAN", "program": "our DFT code", "energy_above_hull_meV_per_atom": 68, "magnetic_order": "none"}, "notes_on_the_results": {"notes": ["In 10²¹ V/m², Vzz comes out as +0.49 (asymmetry 0.51) at Ga. That isn't given as a value, since it changes much with the k-points.", "At Au, a coarser mesh of k-points changes the gradient by 6%.", "By Löwdin's projections in our DFT code, Au's d orbitals hold 9.58 electrons, and dxy + dx²−y² − (dxz + dyz)/2 − dz² is −0.02, with z along the axis of Vzz. These counts move charge from anions to cations, so they compare only between sites with like neighbours, and to about 0.03 electron. A positive imbalance makes Vzz more positive, but uneven p orbitals, which aren't counted, often outweigh it.", "The gradient at Pd is what is left of large parts that cancel. In our repeats of gradients over 0.3 × 10²¹ V/m² that passed our other checks, our DFT code's and VASP's sizes differed by over a quarter at 3 of 36 sites of Pd.", "The gradient at Au is less sure than the known error says. Those of linear gold(I) were 11 to 38% too small, and those of square-planar gold(III) up to 1.9 mm/s off, most of all where the measured one is near zero.", "At Ca and Pd, a coarser mesh of k-points may change the gradient by up to a quarter, or by 0.04 × 10²¹ V/m² where it is small."]}, "run_times": {"this_property": ["Our DFT code, r²SCAN single point with electric field gradients (5 atoms, 4,000 k-points): 66 s on 4 vCPUs (Intel Xeon).", "Our DFT code, r²SCAN single point with electric field gradients on a coarser k-mesh as a check (5 atoms, 2,025 k-points): 27 s on 4 vCPUs (Intel Xeon).", "Our DFT code, r²SCAN single point (5 atoms, 864 k-points): 19 s on 4 vCPUs (Intel Xeon).", "Together these used 7.5 vCPU-minutes."]}}